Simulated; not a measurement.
{"formula": "Ti3Nb2Zn3", "space_group": "Immm", "property": "electric field gradients and quadrupole couplings", "method": {"name": "r²SCAN", "program": "dft", "known_error": "In our tests on 74 crystals, none a known magnet or with a U, 83 quadrupole couplings lay typically 10% from the measured ones, but small ones can be far off, and in four salts with nearly degenerate d orbitals Fe's Mössbauer splittings were mostly 1.6 to 3 times too large."}, "notes": ["The gradients are for atoms at rest. Vzz is the tensor's principal value of largest size. A coupling is the size of eQVzz/h, for the isotope's tabulated quadrupole moment Q (Stone, IAEA, INDC(NDS)-0833, 2021). A site's number counts its element's sites in the structure's order.", "The gradients are those of the magnetic state, whose order, uneven filling of the orbitals or slight distortion can give a site a gradient or an asymmetry that the structure's symmetry forbids. Where it makes a site's atoms differ, the largest is given. An NQR line leaves out the hyperfine field of that order, which would split it.", "The remaining notes are on the crystal's structure and ground state.", "r²SCAN can give a metal moments that are too large, or that the real one lacks, and can choose the wrong order."], "caution": "The crystal's structure or ground state is in some doubt; see the notes after the results.", "structure": {"cell": {"a": 4.004, "b": 3.872, "c": 16.687}, "sites": [["Ti", "2a", 0, 0, 0], ["Ti", "4j", 0.5, 0, 0.1175], ["Nb", "4i", 0, 0, 0.2465], ["Zn", "2c", 0.5, 0.5, 0], ["Zn", "4j", 0.5, 0, 0.3761]], "relaxed_in": "r²SCAN", "starting_structure": "a calculated one from the Alexandria database"}, "values": {"sites": {"Ti1": {"Vzz_1e21_V_per_m2": -1.83, "asymmetry": 0.47, "isotope": "49Ti", "quadrupole_coupling_size_MHz": 10.9, "highest_NQR_line_MHz": 2.29}, "Ti2": {"Vzz_1e21_V_per_m2": -2.47, "asymmetry": 0.5, "isotope": "49Ti", "quadrupole_coupling_size_MHz": 14.8, "highest_NQR_line_MHz": 3.08}, "Nb": {"Vzz_1e21_V_per_m2": -1.56, "asymmetry": 0.03, "Vzz_axis": "along c", "isotope": "93Nb", "quadrupole_coupling_size_MHz": 12.1, "highest_NQR_line_MHz": 2.02}, "Zn1": {"Vzz_1e21_V_per_m2": -5.87, "asymmetry": 0.37, "isotope": "67Zn", "quadrupole_coupling_size_MHz": 17.3, "highest_NQR_line_MHz": 5.07}, "Zn2": {"Vzz_1e21_V_per_m2": -1.99, "asymmetry": 0.02, "isotope": "67Zn", "quadrupole_coupling_size_MHz": 5.86, "highest_NQR_line_MHz": 1.76}}}, "ground_state": {"method": "r²SCAN", "program": "dft", "energy_above_hull_meV_per_atom": 60, "magnetic_order": "antiferromagnetic", "kind_of_order_is_decided_in_this_method": false}, "notes_on_the_results": {"notes": ["By Löwdin's projections, Nb's d orbitals hold 4.62 electrons, and dxy + dx²−y² − (dxz + dyz)/2 − dz² is +0.07, with z along the axis of Vzz. These counts move charge from anions to cations, so they compare only between sites with like neighbours, and to about 0.03 electron. A positive imbalance makes Vzz more positive, but uneven p orbitals, which aren't counted, often outweigh it.", "At Ti1, Ti2, Zn1 and Zn2, a coarser mesh of k-points may change the gradient by up to a quarter, or by 0.04 × 10²¹ V/m² where it is small.", "The remaining notes are on the crystal's structure and ground state.", "The magnetic order is undecided, since the lowest states are too close to rank with confidence."]}, "run_times": {"this_property": ["r²SCAN single point with electric field gradients, 2 runs (16 atoms, spin-polarised): 62 s (405 k-points) and 88 s (756 k-points) on 16 vCPUs (AMD EPYC).", "r²SCAN single point (16 atoms, 400 k-points, spin-polarised): 69 s on 16 vCPUs (AMD EPYC).", "Together these used 58 vCPU-minutes."]}}